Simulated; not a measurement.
{"formula": "Zr6MnAs2", "space_group": "P-62m", "property": "altermagnetism and spin splitting", "method": {"name": "r²SCAN", "program": "dft", "known_error": "Its classing of a given order agreed with a second analysis for all 137 antiferromagnets in our tests, so it is as sure as the calculated order and structure."}, "notes": ["The remaining notes are on the crystal's structure and ground state.", "r²SCAN can give a metal moments that are too large, or that the real one lacks, and can choose the wrong order."], "structure": {"cell": {"a": 7.456, "c": 3.715}, "sites": [["Zr", "3f", 0.414, 0, 0], ["Zr", "3g", 0.7506, 0, 0.5], ["Mn", "1a", 0, 0, 0], ["As", "2d", "1/3", "2/3", 0.5]], "relaxed_in": "r²SCAN", "starting_structure": "a calculated one from the Open Quantum Materials Database"}, "values": {"is_altermagnet": false, "largest_spin_moment_within_a_sphere_μB": 2.75}, "ground_state": {"method": "r²SCAN", "program": "dft", "energy_above_hull_meV_per_atom": 50, "magnetic_order": "antiferromagnetic"}, "notes_on_the_results": {"notes": ["In the calculated order, spins are parallel out to 7.43 Å, and opposed in 2/3 of the Mn–Mn pairs at 7.46 Å and in 2/3 at 8.33 Å. The real crystal's pattern can be another.", "It isn't an altermagnet, since a translation takes one spin's atoms to the other's, which makes the two spins' bands the same at every k-point. None of the orders that were searched is one."]}}